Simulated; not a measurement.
{"formula": "Mn6GaC", "space_group": "R-3", "property": "magnetocrystalline anisotropy and orbital moments", "method": {"name": "r²SCAN with spin–orbit coupling, in the projected form, by second variation, summed by tetrahedra, without the spins' canting", "program": "dft", "known_error": "On 20 ferromagnetic metals in our tests, given their measured structures and orders, it had the measured easy direction for 16 and the anisotropy constant within a factor of two for 10, but another order can reverse its sign. r²SCAN has no unique form for spins that can tilt. On 60 random magnets with small cells, in the DFT code but with smearing, older PAW data and coarser k-meshes, the spin–orbit part in its multicollinear form, which we trust less, differed from the projected form's by a median of 21%, and had the other sign for 6."}, "notes": ["The anisotropy is for 0 K, and includes the dipolar energy. We haven't tested the orbital moments against measurements.", "The remaining notes are on the crystal's structure and ground state.", "r²SCAN can give a metal moments that are too large, or that the real one lacks, and can choose the wrong order.", "r²SCAN's large moments on Mn made several metals' volumes over 5% too large in our tests."], "values": {"anisotropy_constant_MJ_per_m3": 0.31, "anisotropy_energy_meV_per_magnetic_atom": 0.033, "easy_axis": "c", "direction_is_clear_of_the_k_point_error": true, "orbital_moments_μB": {"spins along c": {"Mn": 0.008, "C": -0.002}, "spins along [1 0.54 0]": {"Mn": 0.01, "C": -0.002}}}, "structure": {"cell": {"a": 7.322, "c": 6.692}, "sites": [["Mn", "18f", 0.0474, 0.2434, 0.6656], ["Ga", "3a", 0, 0, 0], ["C", "3b", 0, 0, 0.5]], "relaxed_in": "r²SCAN", "starting_structure": "a calculated one from the Alexandria database"}, "ground_state": {"method": "r²SCAN", "program": "dft", "energy_above_hull_meV_per_atom": 51, "magnetic_order": "antiferromagnetic"}, "notes_on_the_results": {"notes": ["In the calculated order, spins are opposed in all of the Mn–Mn pairs at 2.71 Å and in half at 2.75 Å. The real crystal's pattern can be another.", "Spin–orbit coupling is added to the collinear state by second variation. In r²SCAN the spin moments within atomic spheres are Mn ±3.01, C ±0.30 μB. The magnetic atoms are taken to be those of Mn.", "The easiest direction is c. Spins along [1 0.54 0] cost 0.0334 meV per magnetic atom more, and along [−0.05 1 0], the hardest, 0.0336. The barrier between the first two is K = 0.310 MJ/m³, to within about 0.007 from the k-points and how they are summed.", "In meV per magnetic atom, the energy along [1 0.54 0] less that along c is made of −0.009 from spin–orbit coupling in second variation with smearing, +0.000 from removing the smearing and +0.042 from the dipolar fields between the atoms (without a sample's shape). Half the change in each element's spin–orbit energy is Mn −0.005, Ga −0.004, C +0.000. That splits what two elements cause together equally between them, and would add up to the first part if second order were exact.", "Orbital moments are means over a site's atoms, projected on orthogonalised (Löwdin) atomic orbitals, in second variation, and positive where parallel to the atom's spin.", "The dipolar part is summed over the spin density of the run without spin–orbit coupling. It leaves out each atom's field on itself, taking an atom to be all the points that lie nearest to it. With touching spheres as the atoms, it would be +0.041 meV per magnetic atom, in place of +0.042.", "In its projected form, r²SCAN sees the spin density only along the direction that is being tested, so a tilt of the spins away from that direction has no exchange field. Symmetry lets the spins cant when they lie along some of these directions. The projected form leaves out the energy of that canting, which can exceed the whole anisotropy, and reverse its sign.", "The finest k-mesh has 1,400 points. The directions' energies are summed on it by tetrahedra, which have no smearing but converge more slowly with the k-mesh. The density, the spin and orbital moments and the elements' shares have a Gaussian smearing of 0.1 eV. The PAW data and the cutoff, of 528 eV, are the defaults of the DFT code.", "The remaining notes are on the crystal's structure and ground state.", "The crystal's relaxation began in space group P-1 with 8 atoms in the primitive cell, and ended within 0.03 Å of the higher symmetry of space group R-3."]}, "run_times": {"this_property": ["r²SCAN single point (16 atoms, 175 k-points, spin-polarised): 19 s on 16 vCPUs (Intel Xeon).", "NumPy and SciPy, dipolar sum over the spin density: 3 s on 16 vCPUs (Intel Xeon).", "r²SCAN single point with force-theorem magnetic anisotropy, continued from the converged state (16 atoms, 175 k-points, 1,400-point k-mesh for the non-self-consistent bands, spin-polarised): 7.2 min on 16 vCPUs (Intel Xeon).", "Together these used 2.0 vCPU-hours."]}}